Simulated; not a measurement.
{"title": "Selective deposition: MoO₂Cl₂ [dichlorodioxomolybdenum] on a layer of the inhibitor EtOH [ethanol] on bare Cu(111)", "layer": {"each_molecule_binds_by": "EtOH → C₂H₅O* + ½ H₂", "molecules_in_the_full_cell": 7, "molecules_per_nm2": 4.7, "note": "The layer is taken as given here, whether or not it would form and last at a process's temperature."}, "notation": "A star marks what is bound to the surface, and an inhibitor's group is written as its formula in square brackets.", "series": [{"series": "Selective deposition: MoO₂Cl₂ [dichlorodioxomolybdenum] on a layer of EtOH [ethanol] on each surface", "what_changes": "the surface"}, {"series": "Selective deposition: each precursor on a layer of EtOH [ethanol] on bare Cu(111)", "what_changes": "the precursor"}, {"series": "Selective deposition: MoO₂Cl₂ [dichlorodioxomolybdenum] on a layer of each inhibitor on bare Cu(111)", "what_changes": "the inhibitor"}], "method": {"slab": "The slab was cut from the bulk crystal, with 4 atomic layers. The lowest 2 are held at the bulk's places. Its pattern was then repeated in a wider cell. Learned potentials proposed the layer's packing. For this record DFT relaxed all but the 54 held atoms of the slab's 164 (Cu₁₀₈C₁₄H₃₅O₇), in a periodic cell of 13.08 by 13.08 Å at 120° (1.48 nm²) that is 27.5 Å high. Those atoms and that height are the full layer's.", "dft": "Plane-wave PAW DFT, with a cutoff of 540 eV (around which the plane waves fade out), a 2×2 mesh of k-points shifted from Γ by 0.5 and 0.5 of a step, Gaussian smearing of 0.2 eV and a dipole correction. Each gas is one molecule in a box, at the same cutoff. Structures were converged on r²SCAN+rVV10's own forces, to 0.05 eV/Å, or at worst 0.1, unless a doubt says otherwise, by our optimiser, in which a learned potential only chooses the next point. Each energy is then a single point with a search for lower electronic states, magnetic ones included. The values in optB88-vdW and rev-vdW-DF2 are such single points on r²SCAN+rVV10's structures, and not those methods' own minima or saddles. The values on a finer k-mesh are single points on the same structures.", "search": "The structures were proposed by the potential PET-MAD (PET-MAD-S 1.6, learned from r²SCAN without spin), with D3(BJ) added. For binding, the whole precursor was dropped on the layer from up to 32 starts, and the lowest were briefly annealed with the layer. A reaction's own start counts as bound too, unless the potential's way in to it has a hump that would hinder it. A lower start behind such a hump is noted, or listed as a reaction if it binds by over 1.8 eV. Each search's energies count from the lowest, in DFT, of a few forms of the layer alone, among them any lower one that it had itself made. These reactions were searched, unless a note says otherwise: the sort that is fastest on the clean face and up to two others, at the roomiest places that the layer leaves, and the likeliest of a few sorts of attack on the inhibitor. For each, the precursor was lowered into the layer from up to 32 starts, held with its bonds half made, and annealed. The lowest structures were climbed to saddles, or scanned along those bonds. Where the top was low, the precursor was also drawn back out by stages, to look for a higher point on its way in. DFT then converged the best path's top and its products, but didn't follow the path between them. A saddle has a negative curvature in DFT along the reacting bonds, and may have soft unstable motions besides. Where none was reached, the top is a structure that springs held, without the springs' energy, which can lie above or below the true saddle. Where the way in has a top too, the values are for the one whose free energy at 500 K is estimated to be higher, and each rate takes whichever is higher by its own method and temperature. A second learned potential also annealed some of the best structures, and its structure is used where DFT found that clearly lower. A lower pose or path, or another reaction altogether, may exist.", "warnings": "The optimiser's points go through the program's interface for dynamics, which can warn of a trajectory's energy whenever the search jumps to an unrelated structure. A real change of electronic state at a given structure shows against its single point, and is then listed as a doubt.", "states": "All of these are r²SCAN+rVV10's, unless a key names another method. An atom's number is its place in the cell, and a bonded neighbour is any atom within about 1.3 times the sum of the covalent radii, which at a saddle can be a mere contact. Energies count from the surface before the step, with any arriving gas far away. Atoms' moments are Hirshfeld's. The dipole is the whole cell's, and is positive where its positive end is on top. The room above a site is the mean distance to the inhibitors' nearest heavy atom from points 1.5, 3 and 4.5 Å above it, each counted up to 6 Å. Positions are those of the precursor and the atoms that hold it, with the vacuum along +z.", "rates": "Rates are by transition-state theory, from each named method's energies on r²SCAN+rVV10's structures, with a value for each temperature. The spread is the range of the methods' logarithms. rev-vdW-DF2 and optB88-vdW are close kin, so their agreement shows little. Gases are ideal, with their translation, rigid rotation, symmetry number and spin. Vibrations from the clean face are r²SCAN+rVV10's harmonic ones for the same sort of state without the inhibitor, so they leave out any entropy that crowding takes. Estimated vibrations come from a rule of ours, which turns a gas's rigid motions into soft vibrations and is fitted to calculated ones, so their prefactors are only typical ones. On 919 calculated states, most of them outside that fit, it misses the free energy's thermal part by 12% on average (about 13-fold in a rate at 280 °C), and by far more with bulky ligands, so it's shifted to match a like calculated state where there is one. Every site is taken to cover 0.2 nm², to match the calculated one, to ignore its neighbours and to trap each molecule that strikes it while it's empty. Desorption follows from that by detailed balance. “At once” marks a constant over kT/h, about 10¹³ s⁻¹, where this theory fails and no spread is given. A reaction's rate is how fast an unreacted site is converted for good, if that were its only reaction. A product can fall back until its by-product leaves, or until a further step uses it up, which is assumed to take a second. Only the time that a site spends unreacted is counted, so a rate can exceed that step's. The rate includes the wait for a molecule, so it can't exceed the collisions, and methods that all reach that limit may still differ on the barrier. Tunnelling, other conformers and a weakly bound molecule's free gliding are left out, so the spread isn't the whole error. These are single steps on an ideal face, and not rates of growth."}, "known_errors": ["This method's transition states missed our check against measurements: r²SCAN+rVV10 put 18 of 19, mostly of small molecules on silicon and metals, lower against the gas than experiments do, and was off by 0.38 eV on average (76% of their mean size, or 3.7 decades in a rate at 250 °C), and rev-vdW-DF2 by 0.30 eV (59%). A second check judged r²SCAN+rVV10's mean errors by pass marks that we fixed beforehand. Its measurements are mostly of small molecules, and its desorptions mostly of weakly bound ones, near 200 K. The 55 free-energy barriers to desorption from metals were 22% off, mostly too high, which passes, but is no better than guessing one value for all (rev-vdW-DF2 was 30% off, mostly too low, and misses). Without Au and Ag r²SCAN+rVV10's error is 32%, which would miss. The 31 on bare oxides and graphite were 18% off, which passes (rev-vdW-DF2 was 29% off, and misses). The 20 prefactors of desorption were 1.5 decades off, mostly too high, which only just passes, but is no better than guessing one value for all. The 16 free-energy barriers to a first reaction on metals were 26% off, mostly too low, which misses (rev-vdW-DF2 was 26% off, mostly too low, and misses). The 14 free-energy barriers to a layer's decomposition on metals were 51% off, mostly too high, which misses, and is no better than guessing one value for all (rev-vdW-DF2 was 50% off, and misses). The worst was four times too high, in a perfect layer that left its fragments no free site, and 3 more layers gave no value. The 10 chances that a precursor reacts at a collision were 4.2 decades off, too high in 8, which misses, and is no better than guessing one value for all (rev-vdW-DF2 was 4.0 decades off, too high in 8, and misses). About half of those references are our estimates from the dose that saturates a face, whereas the calculation is for its best site. The 12 chances that H₂ or CH₄ reacts at a collision with a metal were 1.6 decades off, too high in 12, which passes (rev-vdW-DF2 was 1.0 decades off, too high in 10, and passes). The 43 full layers' densities were 27% off, which misses. On metals the outcome was right for 42 of 43 molecules that react on heating, and 18 of 27 that leave whole, which misses. Another 5 of its slowest cases hadn't ended. No rate was checked for a precursor of Mo, Ru or Hf, on a native oxide, or for any precursor on a layer.", "The layer is one packing in a small periodic cell, on an ideal slab, and a missing molecule repeats in every cell. A real layer has a range of gaps, and boundaries and dirt, and can spread aside to make room. A co-reactant can also change it, as by hydrolysing a silane's remaining ligands. So these numbers don't say whether a real film grows. No barrier in a layer has been checked against a measurement.", "Forty cases on layers were searched again, from another seed and with twice the effort. In r²SCAN+rVV10, 76 bound states moved by 0.06 eV on average (5% of the binding), and three were lower by 0.2 to 0.9 eV. 126 reactions' tops moved by 0.15 eV (13% of their mean distance from the gas's level): 12 were lower by 0.2 to 1.3 eV, and 14 higher by 0.2 to 1.0. So the fastest rate at 250 °C moved over a hundredfold on 17 of 75 faces. Both searches share their potentials and their rules for sites, and can miss the same path.", "Outside the rates, energies are electronic ones, extrapolated to no smearing, with no zero-point, thermal or entropy terms and no spin–orbit coupling. They hold for this slab and coverage, and the slab's size wasn't varied for this case.", "These are calculated steps on ideal slabs, and no forecast of whether or where a film grows, even where the methods agree. A rule that we built on such steps called 22 of 50 published cases of selective deposition rightly (44%), where always saying “no selectivity” gets 25."], "on_the_full_layer": {"the_layer_alone": {"room_above_the_roomiest_site_Å": 2.2, "work_function_eV": 3.2, "dipole_e_Å": 1.43}, "binding": {"doubts": ["Some of these results are doubtful; see the notes after them."], "value": {"quantity": "adsorption energy of the whole precursor, which is negative where it binds", "eV": {"r²SCAN+rVV10": -2.03, "optB88-vdW": -1.58, "rev-vdW-DF2": -1.38, "r²SCAN+rVV10 on a finer k-mesh": -2.07}, "agreement": "The slab's 3 methods with dispersion agree on the sign, and span 0.65 eV, or 32% of r²SCAN+rVV10's value."}, "held_by": "bonding of its Mo to an inhibitor's O, bonding of its O to the face's Cu, bonding of its Cl to the face's Cu and bonding of its Mo to the face's Cu", "shortest_distances_Å": {"its O to the face's Cu": 2.01, "its Mo to an inhibitor's O": 2.0}, "height_of_its_Mo_above_the_undisturbed_layer's_highest_heavy_atom_Å": -0.6, "bader_charge_of_the_bound_molecule_e": -0.79, "notes_on_the_results": {"doubts": ["The search moved inhibitors by up to 1.6 Å across the face, and the energies include that. No barrier to those moves was calculated, so the layer may block more than this shows."]}}, "reactions": [{"sort": "a reaction in which its Mo–Cl bond parts", "equation": "MoO₂Cl₂ → MoO₂Cl* + Cl*"}, {"sort": "scission of its Mo–Cl bond", "equation": "MoO₂Cl₂ → MoO₂Cl* + Cl*"}, {"sort": "an attack at the O that anchors the inhibitor, with a ligand going to the face's Cu", "equation": "[C₂H₅O]* + MoO₂Cl₂ → Cl* + [C₂H₅O]MoO₂Cl"}], "rates": {"celsius": [250, 400, 550], "gas_pressure_Pa": 10, "log10_collisions_with_a_site_per_second": [4.2, 4.2, 4.1], "the_whole_molecule": {"vibrations": "estimated", "entropy_of_adsorption_J_per_mol_K_at_400_C_and_1_bar": -182, "desorption": {"log10_prefactor_per_second_at_400_C": 17.4, "arrhenius_activation_energy_eV_at_400_C": {"r²SCAN+rVV10": 1.96, "rev-vdW-DF2": 1.3, "optB88-vdW": 1.5}, "log10_rate_constant_per_second": {"r²SCAN+rVV10": [-1.5, 2.8, 5.4], "rev-vdW-DF2": [4.8, 7.7, 9.4], "optB88-vdW": [2.9, 6.2, 8.2], "spread": [6.3, 4.9, 4.0]}}, "log10_share_of_sites_taken_if_it_did_not_react": {"r²SCAN+rVV10": [0.0, 0.0, -1.3], "rev-vdW-DF2": [-0.7, -3.5, -5.3], "optB88-vdW": [0.0, -2.0, -4.1], "spread": [0.7, 3.5, 4.0]}}, "reactions": [{"equation": "MoO₂Cl₂ → MoO₂Cl* + Cl*"}, {"equation": "MoO₂Cl₂ → MoO₂Cl* + Cl*"}, {"equation": "[C₂H₅O]* + MoO₂Cl₂ → Cl* + [C₂H₅O]MoO₂Cl, where the inhibitor's group is in square brackets", "vibrations": "estimated", "over_its_transition_state_from_the_bound_molecule": {"log10_prefactor_per_second_at_400_C": 13.2, "arrhenius_activation_energy_eV_at_400_C": {"r²SCAN+rVV10": 0.77, "rev-vdW-DF2": 0.68, "optB88-vdW": 0.68}, "log10_rate_constant_per_second": {"r²SCAN+rVV10": [5.8, 7.4, 8.5], "rev-vdW-DF2": [6.7, 8.2, 9.1], "optB88-vdW": [6.7, 8.1, 9.1], "spread": [0.9, 0.8, 0.6]}}, "log10_reverse_rate_constant_per_second": {"r²SCAN+rVV10": [11.0, 11.5, 11.8], "rev-vdW-DF2": [10.0, 10.7, 11.2], "optB88-vdW": [10.1, 10.8, 11.2], "spread": [1.0, 0.8, 0.6]}, "log10_chance_that_a_colliding_molecule_reacts_before_it_leaves": {"r²SCAN+rVV10": [0.0, 0.0, 0.0], "rev-vdW-DF2": [0.0, -0.1, -0.5], "optB88-vdW": [0.0, 0.0, -0.1], "spread": [0.0, 0.1, 0.5]}, "log10_rate_per_site_per_second_if_it_were_the_only_reaction": {"r²SCAN+rVV10": [4.2, 4.2, 4.1], "rev-vdW-DF2": [4.2, 4.0, 3.6], "optB88-vdW": [4.2, 4.2, 4.1], "spread": [0.0, 0.2, 0.5]}}]}}, "on_the_layer_with_one_molecule_missing": {"the_layer_alone": {"room_above_the_roomiest_site_Å": 3.0, "work_function_eV": 3.3, "dipole_e_Å": 1.35}, "binding": {"doubts": ["Some of these results are doubtful; see the notes after them."], "value": {"quantity": "adsorption energy of the whole precursor, which is negative where it binds", "eV": {"r²SCAN+rVV10": -1.88, "optB88-vdW": -1.4, "rev-vdW-DF2": -1.25, "r²SCAN+rVV10 on a finer k-mesh": -1.92}, "agreement": "The slab's 3 methods with dispersion agree on the sign, and span 0.63 eV, or 34% of r²SCAN+rVV10's value."}, "held_by": "bonding of its Mo to the face's Cu, bonding of its O to the face's Cu and bonding of its Cl to the face's Cu", "shortest_distances_Å": {"its Cl to the face's Cu": 2.38, "its O to the face's Cu": 2.0, "its Mo to the face's Cu": 2.56}, "height_of_its_Mo_above_the_undisturbed_layer's_highest_heavy_atom_Å": -1.0, "bader_charge_of_the_bound_molecule_e": -0.98, "notes_on_the_results": {"doubts": ["The search moved inhibitors by up to 1.5 Å across the face, and the energies include that. No barrier to those moves was calculated, so the layer may block more than this shows."]}}, "reactions": [{"sort": "a reaction in which its Mo–Cl bond parts", "equation": "MoO₂Cl₂ → MoO₂Cl* + Cl*", "outcome": "DFT converged a saddle, which in the learned potential leads from the whole precursor to the products.", "doubts": ["Some of these results are doubtful; see the notes after them."], "values": [{"quantity": "energy of the saddle, from the layer and the gas apart", "eV": {"r²SCAN+rVV10": -1.66, "optB88-vdW": -1.26, "rev-vdW-DF2": -1.09, "r²SCAN+rVV10 on a finer k-mesh": -1.71}, "agreement": "The slab's 3 methods with dispersion agree on the sign, and span 0.57 eV, or 34% of r²SCAN+rVV10's value."}, {"quantity": "barrier, from the bound precursor to the saddle", "eV": {"r²SCAN+rVV10": 0.22, "optB88-vdW": 0.14, "rev-vdW-DF2": 0.16, "r²SCAN+rVV10 on a finer k-mesh": 0.21}, "agreement": "The slab's 3 methods with dispersion span 0.08 eV, or 36% of r²SCAN+rVV10's value."}, {"quantity": "that top less the same reaction's on the clean face, each from its own reactants apart, in its own cell and at its own best site, which needn't be the same one", "eV": {"r²SCAN+rVV10": -0.29, "optB88-vdW": -0.47, "rev-vdW-DF2": -0.33}, "agreement": "The slab's 3 methods with dispersion agree on the sign, and span 0.18 eV, or 62% of r²SCAN+rVV10's value."}, {"quantity": "reaction energy with all the products on the surface, from the layer and the gas apart", "eV": {"r²SCAN+rVV10": -1.96, "optB88-vdW": -1.39, "rev-vdW-DF2": -1.26, "r²SCAN+rVV10 on a finer k-mesh": -2.01}, "agreement": "The slab's 3 methods with dispersion agree on the sign, and span 0.70 eV, or 36% of r²SCAN+rVV10's value."}], "states": [{"state": "the reaction's top", "energy_eV": -1.66, "lengths_Å": {"Mo157–Cl161": 3.3, "Cl161–Cu97": 2.24, "Mo157–Cu102": 2.51}, "height_of_its_Mo_above_the_undisturbed_layer's_highest_heavy_atom_Å": -0.9, "bonded_neighbours_Å": {"Cu97": "Cl161 2.24, 9 Cu at 2.47 to 2.56", "Cu102": "9 Cu at 2.45 to 2.56, Mo157 2.51", "Mo157": "O159 1.70, O158 1.74, Cl160 2.29, Cu102 2.51, Cu106 2.81, Cu105 3.12", "Cl161": "Cu97 2.24"}, "bader_charges_e": {"Cu97": 0.16, "Cu102": -0.17, "Mo157": 2.01, "Cl161": -0.6}, "work_function_eV": 3.98, "dipole_e_Å": 0.78}, {"state": "the products on the surface", "energy_eV": -1.96, "lengths_Å": {"Mo157–Cl161": 4.67, "Cl161–Cu97": 2.31, "Mo157–Cu102": 2.48}, "height_of_its_Mo_above_the_undisturbed_layer's_highest_heavy_atom_Å": -1.1, "bonded_neighbours_Å": {"Cu97": "Cl161 2.31, 9 Cu at 2.47 to 2.57", "Cu102": "9 Cu at 2.45 to 2.55, Mo157 2.48", "Mo157": "O159 1.73, O158 1.74, Cl160 2.29, Cu102 2.48, Cu106 2.66, Cu105 2.72", "Cl161": "Cu97 2.31, Cu93 2.39, Cu92 2.55"}, "bader_charges_e": {"Cu97": 0.16, "Cu102": -0.17, "Mo157": 1.9, "Cl161": -0.57}, "work_function_eV": 3.86, "dipole_e_Å": 0.88}], "positions_Å": {"the reaction's top": "Cu97 7.25 -0.01 12.10; Cu102 9.47 -1.27 12.08; Cu105 9.46 -3.77 12.08; Cu106 11.62 -2.58 12.25; Mo157 10.04 -1.83 14.45; O158 11.58 -2.64 14.29; O159 8.85 -2.96 14.89; Cl160 10.35 -0.30 16.13; Cl161 7.74 0.52 14.22"}, "notes_on_the_results": {"doubts": ["The search moved inhibitors by up to 1.6 Å across the face, and the energies include that. No barrier to those moves was calculated, so the layer may block more than this shows."]}}], "not_searched": ["No further reaction was searched, since in the learned potential the precursor reacts freely with the face itself."], "rates": {"celsius": [250, 400, 550], "gas_pressure_Pa": 10, "log10_collisions_with_a_site_per_second": [4.2, 4.2, 4.1], "the_whole_molecule": {"vibrations": "estimated", "entropy_of_adsorption_J_per_mol_K_at_400_C_and_1_bar": -182, "desorption": {"log10_prefactor_per_second_at_400_C": 17.4, "arrhenius_activation_energy_eV_at_400_C": {"r²SCAN+rVV10": 1.81, "rev-vdW-DF2": 1.18, "optB88-vdW": 1.33}, "log10_rate_constant_per_second": {"r²SCAN+rVV10": [0.0, 3.9, 6.3], "rev-vdW-DF2": [6.0, 8.6, 10.2], "optB88-vdW": [4.6, 7.5, 9.3], "spread": [6.0, 4.7, 3.9]}}, "log10_share_of_sites_taken_if_it_did_not_react": {"r²SCAN+rVV10": [0.0, -0.2, -2.2], "rev-vdW-DF2": [-1.8, -4.4, -6.1], "optB88-vdW": [-0.5, -3.3, -5.2], "spread": [1.8, 4.2, 3.9]}}, "reactions": [{"equation": "MoO₂Cl₂ → MoO₂Cl* + Cl*", "note": "By r²SCAN+rVV10 at 250 °C its product mostly falls back, so its rate rests on the assumed further step, and would be higher if that is quicker, as when its parts move apart on the metal or one of them desorbs.", "vibrations": "from the clean face and estimated", "over_its_transition_state_from_the_bound_molecule": {"log10_prefactor_per_second_at_400_C": 13.2, "arrhenius_activation_energy_eV_at_400_C": {"r²SCAN+rVV10": 0.28, "rev-vdW-DF2": 0.22, "optB88-vdW": 0.2}, "log10_rate_constant_per_second": {"r²SCAN+rVV10": [10.5, 11.1, 11.5], "rev-vdW-DF2": [11.1, 11.6, 11.9], "optB88-vdW": [11.3, 11.7, 12.0], "spread": [0.8, 0.6, 0.5]}}, "log10_reverse_rate_constant_per_second": {"r²SCAN+rVV10": [9.6, 10.2, 10.6], "rev-vdW-DF2": [10.8, 11.2, 11.4], "optB88-vdW": [11.2, 11.5, 11.7], "spread": [1.6, 1.3, 1.1]}, "log10_rate_of_first_reaching_its_product_per_site_per_second": {"r²SCAN+rVV10": [4.2, 4.2, 4.1], "rev-vdW-DF2": [4.2, 4.2, 4.1], "optB88-vdW": [4.2, 4.2, 4.1], "spread": [0.0, 0.0, 0.0]}, "log10_rate_per_site_per_second": {"r²SCAN+rVV10": [1.0, 0.7, -1.4], "rev-vdW-DF2": [-1.5, -4.0, -5.6], "optB88-vdW": [-0.4, -3.1, -4.8], "spread": [2.5, 4.7, 4.2]}}]}}, "run_times": ["annealing of the layer with the learned potential PET-MAD and D3(BJ), 2 runs (156 to 164 atoms): 412 to 886 s each on 16 vCPUs (AMD EPYC).", "search for the precursor's poses on the layer with the learned potential PET-MAD and D3(BJ), 2 runs (161 to 169 atoms): 883 to 1,063 s each on 16 vCPUs (AMD EPYC, Intel Xeon).", "search for the precursor's reaction in the layer with the learned potential PET-MAD and D3(BJ), 4 runs (161 to 169 atoms): 2,735 to 4,150 s each on 16 vCPUs (AMD EPYC, Intel Xeon).", "r²SCAN+rVV10 relaxation of a molecule in the DFT code, with the learned potential PET-MAD choosing the steps, 2 runs (5 to 12 atoms): 22 to 60 s each on 8 vCPUs (AMD EPYC).", "r²SCAN+rVV10 single point of a molecule in the DFT code, with a search for lower electronic states, 4 runs (5 to 12 atoms): 27 to 112 s each on 8 vCPUs (AMD EPYC, Intel Xeon).", "r²SCAN+rVV10 relaxation, with the learned potential PET-MAD choosing the steps, 20 runs (156 to 169 atoms): 144 to 3,012 s each on 16 vCPUs (AMD EPYC, Intel Xeon).", "anneals by molecular dynamics, and relaxations with a learned potential, and not DFT, 9 runs (161 to 169 atoms): 71 to 268 s each on one shared H100.", "r²SCAN+rVV10 single point, with a search for lower electronic states, 13 runs (156 to 169 atoms): 801 to 5,791 s each on 16 vCPUs (AMD EPYC, Intel Xeon).", "r²SCAN+rVV10 relaxation, with the learned potential PET-MAD choosing the steps (169 atoms): 688 s on 32 vCPUs (Intel Xeon).", "r²SCAN+rVV10 single point, with a search for lower electronic states, 13 runs (156 to 169 atoms): 730 to 3,598 s each on 32 vCPUs (AMD EPYC, Intel Xeon).", "r²SCAN+rVV10 search for a saddle in the DFT code, with the learned potential PET-MAD choosing the steps, 8 runs (161 to 169 atoms): 386 to 10,980 s each on 16 vCPUs (AMD EPYC, Intel Xeon).", "r²SCAN+rVV10 search for a saddle in the DFT code, with the learned potential PET-MAD choosing the steps, 2 runs (169 atoms): 2,090 to 11,053 s each on 32 vCPUs (AMD EPYC, Intel Xeon).", "a run of the DFT code that needed more memory, 4 runs (169 atoms): 2,010 to 5,113 s each on 16 vCPUs (AMD EPYC, Intel Xeon).", "rev-vdW-DF2 single point, with a search for lower electronic states, 13 runs (156 to 169 atoms): 554 to 4,290 s each on 16 vCPUs (AMD EPYC, Intel Xeon).", "optB88-vdW single point, with a search for lower electronic states, 12 runs (156 to 169 atoms): 419 to 4,054 s each on 16 vCPUs (AMD EPYC, Intel Xeon).", "r²SCAN+rVV10 single point, with a search for lower electronic states, 9 runs (157 to 169 atoms): 723 to 4,967 s each on 60 vCPUs (AMD EPYC, Intel Xeon).", "rev-vdW-DF2 single point of a molecule in the DFT code, with a search for lower electronic states, 2 runs (5 to 12 atoms): 16 to 31 s each on 8 vCPUs (AMD EPYC).", "optB88-vdW single point of a molecule in the DFT code, with a search for lower electronic states, 2 runs (5 to 12 atoms): 15 to 31 s each on 8 vCPUs (AMD EPYC).", "rev-vdW-DF2 single point, with a search for lower electronic states, 3 runs (169 atoms): 420 to 638 s each on 32 vCPUs (AMD EPYC).", "optB88-vdW single point, with a search for lower electronic states, 4 runs (169 atoms): 471 to 1,631 s each on 32 vCPUs (Intel Xeon).", "a run of the DFT code that needed more memory, 3 runs (169 atoms): 1,968 to 4,135 s each on 60 vCPUs (AMD EPYC, Intel Xeon).", "a run of the DFT code that needed more memory (161 atoms): 1,089 s on 32 vCPUs (AMD EPYC)."]}